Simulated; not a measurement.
{"subject": "Diffusion of one Mo adatom on Cu(100) with Ag in a quarter of its top layer", "series": ["Adatoms on Cu(100) with Ag in a quarter of its top layer, in which the adatom changes", "Mo adatoms on Cu(100), with a solute in a quarter of its top layer, in which the solute changes"], "substrate": "The cell has Ag₄Cu₇₆ and one adatom, in 10.07 × 10.07 Å at 90°, and is 22.6 Å high. It was cut from the fcc crystal (a = 3.561 Å in r²SCAN+rVV10), with close-packed rows along x, and its lowest 32 atoms are held. The added element's arrangement is a chosen model, p(2×2), and wasn't compared with others, such as mixed, clustered or misfitted ones. The clean slab was relaxed in each semilocal method, also from one random shake, which found nothing lower by over 0.02 eV. No other reconstruction was tried, whatever the real face does.", "method": {"r²SCAN+rVV10": "Plane-wave PAW in the DFT code, with a cutoff of 450 eV (the middle of a smooth one), 3 × 3 k-points centred on Γ, Gaussian smearing of 0.15 eV extrapolated to zero, and a dipole correction. Spin is collinear, with a free moment. Each site and saddle is converged to 0.03 eV/Å on DFT's own forces, and each saddle's DFT curvature along its path is negative or nearly zero, unless a doubt says otherwise. Forces had an SCF tolerance of 1e-6 eV an atom, which is looser than the default. Each energy had the default, and the program's search for lower electronic states.", "PBEsol": "Converged in the same way at its own lattice constant (+0.1%), with a cutoff of 420 eV. Its points began at r²SCAN+rVV10's, and it had no search of its own for other sites or paths.", "RPBE": "Converged in the same way at its own lattice constant (+3.2%), with a cutoff of 420 eV. Its points began at r²SCAN+rVV10's, and it had no search of its own for other sites or paths.", "search": "The learned potential PET-MAD-S v1.6.0 and then PET-OMat-S v1.0.0, corrected to this case's 41 r²SCAN+rVV10 points, proposed the structures. From 9 unlike places it found 1 site and traced 2 paths between sites, and 5 exchanges with one surface atom, of which DFT followed the lowest if it came within about 0.6 eV of the hops. Every energy here is DFT's, but which sites a saddle joins, and the stability of each point in other directions, rest on that corrected potential.", "left_out": "The energies have no zero-point or thermal part, and no spin–orbit coupling. The cell is neutral, and the surface has no defects but those named."}, "known_errors": ["No measurement on a strained, capped, alloyed or partly covered metal was compared. Against 87 measured barriers on flat faces, mostly of metals, r²SCAN+rVV10's median error is 26% (0.08 eV), more often too high than too low, which misses our mark of 20%. Between cases that share an adatom or a substrate and differ by over 0.1 eV, it has the right order in 169 of 186 pairs, with a mean error of 47% of the mean difference. The measurements have errors too, and those of different laboratories sometimes differ severalfold. On the 67 that all three have, the median errors are 25% in r²SCAN+rVV10, 26% in PBEsol and 19% in RPBE.", "Against 26 measured adsorption energies of metal atoms, nearly all on metals, r²SCAN+rVV10's median error is 26% (0.53 eV; always guessing the measured median gives 15%), and it binds too strongly in 21. That misses our mark of 10%.", "A harder search from other starts, begun on another potential, was made for 24 random cases of this sort. It changed none of 31 barriers by over 0.03 eV, and 2 more had a value in only one of the searches. Rearranged structures are only met by chance, and it met one over 0.1 eV below the usual search's lowest in 1 of those cases. In one its lowest site was 1.6 eV (20%) higher.", "In 15 random cases on flat metals, two more layers with a finer k-mesh and more vacuum changed barriers by a mean of 0.01 eV (2% of their mean size) and at most 0.03 eV, and adsorption energies by a mean of 0.04 eV (1% or less of their mean size) and at most 0.14 eV. In 1 case the larger cell gave no barrier. In one more the two cells' lowest sites were unlike structures, 2.8 eV apart.", "In 11 random cases on flat metals, a wider cell changed barriers by a mean of 0.01 eV (3% of their mean size) and at most 0.07 eV, and adsorption energies by a mean of 0.04 eV (1% of their mean size) and at most 0.11 eV. In one more the two cells' lowest sites were unlike structures, 1.1 eV apart."], "meanings": "An adsorption energy is from the clean slab and the free atom, and is negative where the atom binds. A barrier for hopping is the highest saddle on the lowest route that was found from the adatom's lowest site to a copy of it, less that site's energy. A structure counts as rearranged, and not as a site, if an atom of the slab has left its place, or if the adatom lies over 2 Å below where it would touch the slab from above (by covalent radii).", "doubts": ["Some of these results are doubtful; see the notes after them."], "energies_eV": {"barrier for hopping, in the easiest direction": {"r²SCAN+rVV10": 0.401, "PBEsol": 0.544, "RPBE": 0.413}, "adsorption energy": {"r²SCAN+rVV10": -2.526, "PBEsol": -2.959, "RPBE": -2.004}, "adsorption energy in the rearranged structure": {"r²SCAN+rVV10": -3.143}}, "not_found": ["The barrier for exchange with a surface atom isn't given in r²SCAN+rVV10, PBEsol and RPBE, as r²SCAN+rVV10's lowest route slides a whole endless row of the surface, which only so small a cell allows. That route's top lies 0.69, 0.44 and 0.40 eV above the site."], "agreement_between_methods": ["The barrier for hopping spans 0.143 eV among these 3 methods, or 32% of their mean size.", "The adsorption energy spans 0.955 eV among these 3 methods, or 38% of their mean size.", "They agree on the sign of each energy that more than one of them gives."], "rates_per_second": {"about": "At 25, 100, 250 and 400 °C, for crossing one copy of that saddle from the site that its barrier counts from, by transition-state theory with no tunnelling or recrossing. Every method takes r²SCAN+rVV10's prefactors, which treat the adatom alone, on a held slab, as a quantum harmonic oscillator. The prefactors haven't been checked against measurements, and an error of 0.1 eV in a barrier changes a rate 49-fold at 25 °C and 5.6-fold at 400 °C.", "hopping, in the easiest direction": {"prefactor": "3.5e12, 3.5e12, 3.5e12, 3.5e12 (from vibrations of 1.8, 2.7 and 3.8 THz at the site, and 1.3 and 4.1 THz across the saddle)", "r²SCAN+rVV10": "5.8e5, 1.3e7, 4.8e8, 3.5e9", "PBEsol": "2.2e3, 1.6e5, 2.0e7, 2.9e8", "RPBE": "3.7e5, 9.2e6, 3.7e8, 2.8e9", "fastest_over_slowest": "2.6e2, 85, 24, 12"}}, "routes_in_r²SCAN+rVV10": {"barrier for hopping, in the easiest direction": "Routes of this height span the whole plane. On the corrected potential one of them has 2 moves, of 3.1 and 1.9 Å, and advances by (0.0, 5.0) Å."}, "sites_and_saddles_in_r²SCAN+rVV10": {"lowest site": {"place": "0.4 Å from a fourfold hollow", "nearest_neighbours_A": "1 Cu at 2.53, 2 Cu at 2.67, 1 Ag at 2.84", "height_over_the_clean_slab's_outermost_atom_A": 1.68, "most_displaced_atom_of_the_slab": "Ag, by 0.12 Å", "adatom's_Bader_charge_e": 0.37, "adatom's_Hirshfeld_moment_muB": 4.18, "cell's_moment_muB": 4.76, "change_in_the_work_function_eV": -0.47, "atoms_around_the_adatom_A": "Mo 0.00 0.00 0.00; Cu -1.03 -1.03 -2.07; Cu -0.91 1.52 -2.00; Cu 1.52 -0.91 -2.00; Ag 1.63 1.63 -1.65; Cu 0.29 0.29 -3.79; Ag -3.43 1.53 -1.66; Ag 1.53 -3.43 -1.66; Cu -3.51 -0.98 -2.04; Cu -0.98 -3.51 -2.04"}, "saddle of the hop": {"energy_over_the_lowest_site_eV": 0.401, "place": "the site atop an atom", "nearest_neighbours_A": "1 Cu at 2.45, 1 Ag at 3.05, 1 Ag at 3.06", "height_over_the_clean_slab's_outermost_atom_A": 1.84, "most_displaced_atom_of_the_slab": "Cu, by 0.24 Å", "adatom's_Bader_charge_e": 0.35, "adatom's_Hirshfeld_moment_muB": 4.51, "cell's_moment_muB": 4.95, "change_in_the_work_function_eV": -0.47, "adatom's_rough_share_of_the_motion_along_the_path": 0.97, "atoms_around_the_adatom_A": "Mo 0.00 0.00 0.00; Cu -0.01 0.00 -2.45; Ag 2.47 0.00 -1.78; Ag -2.48 0.00 -1.78; Cu -0.01 -2.46 -2.14; Cu -0.01 2.46 -2.14; Cu 2.51 -2.51 -2.18; Cu 2.51 2.51 -2.18; Cu -2.52 -2.51 -2.18; Cu -2.52 2.51 -2.18"}, "saddle of the exchange, whose barrier isn't given": {"nearest_neighbours_A": "1 Cu at 2.47, 1 Cu at 2.50, 1 Cu at 2.54, 1 Ag at 2.76, 1 Ag at 2.77", "height_over_the_clean_slab's_outermost_atom_A": 1.04, "most_displaced_atom_of_the_slab": "Cu, by 2.54 Å, with its neighbours 1 Cu at 2.33, 1 Cu at 2.35, 1 Mo at 2.47 Å", "adatom's_Bader_charge_e": 0.46, "adatom's_Hirshfeld_moment_muB": 3.45, "cell's_moment_muB": 4.06, "change_in_the_work_function_eV": -0.1, "adatom's_rough_share_of_the_motion_along_the_path": 0.5, "atoms_around_the_adatom_A": "Mo 0.00 0.00 0.00; Cu 2.45 -0.15 0.29; Cu -1.60 1.31 -1.41; Cu -1.63 -1.36 -1.39; Ag 1.04 -2.41 -0.85; Ag 0.97 2.45 -0.86; Cu -0.29 -0.04 -3.02; Cu 2.16 -0.07 -3.11; Cu 3.33 1.23 -1.39; Cu 3.49 -1.36 -1.41; Cu -0.31 2.48 -3.16; Cu -0.29 -2.55 -3.15"}, "end of the exchange": {"nearest_neighbours_A": "1 Cu at 2.53, 1 Cu at 2.55, 1 Cu at 2.56, 1 Cu at 2.60, 1 Cu at 2.63, 1 Ag at 2.75, 1 Ag at 2.78, 1 Cu at 2.81, 1 Cu at 2.82", "height_over_the_clean_slab's_outermost_atom_A": -0.13, "most_displaced_atom_of_the_slab": "Cu, by 2.83 Å, with its neighbours 1 Cu at 2.39, 1 Cu at 2.41, 1 Mo at 2.53, 1 Ag at 2.62 Å", "place": "in the place of the atom that it pushed out", "adatom's_Bader_charge_e": 0.6, "adatom's_Hirshfeld_moment_muB": 2.46, "cell's_moment_muB": 3.25, "change_in_the_work_function_eV": -0.14, "atoms_around_the_adatom_A": "Mo 0.00 0.00 0.00; Cu 1.69 0.79 1.71; Cu -1.25 0.88 -2.04; Cu 1.28 0.88 -2.03; Cu -2.55 -0.46 -0.21; Cu 2.59 -0.46 -0.15; Ag 0.01 2.61 0.87; Ag 0.02 -2.77 0.13; Cu -1.23 -1.63 -1.94; Cu 1.27 -1.61 -1.93; Cu -2.34 2.01 -0.18; Cu 2.41 2.07 -0.18; Cu 0.02 -0.41 -3.76; Cu -2.49 -2.96 -0.22; Cu 2.53 -2.95 -0.22; Cu -1.21 3.36 -1.92; Cu 1.26 3.37 -1.94"}, "rearranged structure": {"energy_over_the_lowest_site_eV": -0.617, "nearest_neighbours_A": "1 Cu at 2.52, 1 Cu at 2.56, 1 Cu at 2.59, 1 Cu at 2.68, 1 Cu at 2.70, 1 Ag at 2.75, 1 Cu at 2.81, 1 Cu at 2.83, 1 Ag at 2.92", "height_over_the_clean_slab's_outermost_atom_A": 0.05, "most_displaced_atom_of_the_slab": "Ag, by 2.78 Å, with its neighbours 1 Cu at 2.53, 1 Cu at 2.54, 1 Cu at 2.64, 1 Mo at 2.92 Å", "adatom's_Bader_charge_e": 0.56, "adatom's_Hirshfeld_moment_muB": 2.69, "cell's_moment_muB": 3.4, "change_in_the_work_function_eV": -0.2, "atoms_around_the_adatom_A": "Mo 0.00 0.00 0.00; Cu -2.51 -0.24 -0.09; Cu 0.35 1.23 -2.22; Cu 0.33 -1.28 -2.22; Cu -1.00 -2.45 -0.38; Cu -0.91 2.51 -0.39; Ag 2.75 -0.05 0.18; Cu 1.57 2.31 -0.36; Cu 1.51 -2.36 -0.37; Ag -1.89 1.46 1.69; Cu -2.14 1.16 -2.15; Cu -2.18 -1.32 -2.21; Cu 2.86 1.19 -2.16; Cu 2.84 -1.29 -2.17; Cu -0.93 -0.05 -3.96; Cu -3.45 2.18 -0.32"}}, "clean_surface": {"work_function_eV": {"r²SCAN+rVV10": 4.53, "PBEsol": 4.59, "RPBE": 4.24}, "top_layer's_d_band_centre_from_the_Fermi_level_eV": {"r²SCAN+rVV10": {"Ag": -4.59, "Cu": -2.55}}}, "free_atom": {"moment_muB": {"r²SCAN+rVV10": 6.0, "PBEsol": 6.0, "RPBE": 6.0}}, "notes_on_the_results": {"doubts": ["The search met a structure in which the atom has gone beneath the surface, or displaced or reacted with its atoms, and which is 0.62 eV lower in r²SCAN+rVV10. So any barriers are those of a metastable adatom, and the barrier to that structure, which wasn't calculated, may be lower."]}, "run_times": ["r²SCAN+rVV10 relaxation of a bulk metal in the DFT code (1 atoms): 8 s on 8 vCPUs (AMD EPYC).", "r²SCAN+rVV10 relaxation of a clean slab (80 atoms): 555 s on 16 vCPUs (AMD EPYC).", "search for sites and paths on the learned potential PET-MAD-S v1.6.0 (81 atoms): 604 s on 8 vCPUs (Intel Xeon).", "r²SCAN+rVV10 single points that steer the search in the DFT code, 12 runs (81 atoms): 86 to 423 s each on 16 vCPUs (AMD EPYC, AMD EPYC 9755, Intel Xeon).", "search for sites and paths on the learned potential PET-OMat-S v1.0.0, corrected to the DFT points so far, 7 runs (81 atoms): 322 to 530 s each on 8 vCPUs (AMD EPYC, Intel Xeon).", "r²SCAN+rVV10 points that settle a minimum, and its search for lower states, in the DFT code, 3 runs (81 atoms): 423 to 782 s each on 16 vCPUs (AMD EPYC, Intel Xeon).", "r²SCAN+rVV10 points that settle a saddle, and its search for lower states, in the DFT code, 4 runs (81 atoms): 681 to 2,042 s each on 16 vCPUs (Intel Xeon).", "r²SCAN+rVV10 single point of a clean slab, with the search for lower states, in the DFT code (80 atoms): 539 s on 16 vCPUs (AMD EPYC).", "r²SCAN+rVV10 states of a free atom in the DFT code (1 atoms): 25 s on 8 vCPUs (AMD EPYC).", "r²SCAN+rVV10 single points for the adatom's vibrations in the DFT code, 2 runs (81 atoms): 720 to 839 s each on 16 vCPUs (Intel Xeon 6975P-C).", "PBEsol relaxation of a bulk metal in the DFT code (1 atoms): 7 s on 8 vCPUs (AMD EPYC).", "PBEsol relaxation of a clean slab, 2 runs (80 atoms): 27 to 384 s each on 16 vCPUs (AMD EPYC).", "PBEsol single point of a clean slab, with the search for lower states, in the DFT code (80 atoms): 364 s on 16 vCPUs (AMD EPYC).", "PBEsol states of a free atom in the DFT code (1 atoms): 10 s on 8 vCPUs (AMD EPYC).", "PBEsol points that settle a minimum, and its search for lower states, in the DFT code (81 atoms): 318 s on 16 vCPUs (Intel Xeon).", "PBEsol points that settle a saddle, and its search for lower states, in the DFT code, 2 runs (81 atoms): 280 to 684 s each on 16 vCPUs (AMD EPYC, AMD EPYC 9R45).", "RPBE relaxation of a bulk metal in the DFT code (1 atoms): 6 s on 8 vCPUs (AMD EPYC).", "RPBE relaxation of a clean slab, 2 runs (80 atoms): 27 to 436 s each on 16 vCPUs (AMD EPYC).", "RPBE single point of a clean slab, with the search for lower states, in the DFT code (80 atoms): 359 s on 16 vCPUs (AMD EPYC).", "RPBE states of a free atom in the DFT code (1 atoms): 9 s on 8 vCPUs (AMD EPYC).", "RPBE points that settle a minimum, and its search for lower states, in the DFT code (81 atoms): 556 s on 16 vCPUs (Intel Xeon).", "RPBE points that settle a saddle, and its search for lower states, in the DFT code, 2 runs (81 atoms): 696 to 1,178 s each on 16 vCPUs (AMD EPYC 9755, Intel Xeon)."]}